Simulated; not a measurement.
{"formula": "Cd4ZnS5", "space_group": "R3m", "property": "point defect", "of": {"defect": "Zn on Cd's site", "site": ["Cd", "3a", 0, 0, 0.1963]}, "method": {"name": "r²SCAN supercell at one k-point, searched from several starting structures in PBEsol, corrected for its size, and set against HSE06's band edges", "program": "VASP 6.6.1, with our DFT code for the band edges and the permittivity, and pydefect 0.10.1 for the correction", "known_error": "This sort of defect wasn't checked systematically, but donors' levels deeper than 0.1 eV were 0.4 eV from measured ones on average, and anion vacancies' 0.6 eV; formation energies were 0.5 eV off for Schottky and Frenkel pairs, nearly all in halides, and a like calculation of neutral oxygen vacancies was 0.8 eV off."}, "notes": ["An electron that might trap itself beside it wasn't sought. Only the nearest neighbours are listed, so longer bonds may be left out.", "The remaining notes are on the crystal's structure and ground state.", "The gap in r²SCAN is typically 20 to 30% too narrow, by our tests."], "structure": {"cell": {"a": 4.078, "c": 50.371}, "sites": [["Cd", "3a", 0, 0, 0], ["Cd", "3a", 0, 0, 0.1963], ["Cd", "3a", 0, 0, 0.4019], ["Cd", "3a", 0, 0, 0.5981], ["Zn", "3a", 0, 0, 0.7988], ["S", "3a", 0, 0, 0.0503], ["S", "3a", 0, 0, 0.2465], ["S", "3a", 0, 0, 0.4524], ["S", "3a", 0, 0, 0.6484], ["S", "3a", 0, 0, 0.8449]], "relaxed_in": "r²SCAN", "starting_structure": "a calculated one from the Alexandria database"}, "values": {"host_band_gap_eV": 2.2, "stable_charges": [0], "transition_levels": [], "formation_energy_with_fermi_level_at_valence_band_top_eV": {"+2": 0.88, "0": -0.02}, "formation_energy_with_fermi_level_in_mid_gap_eV": -0.02, "growth_for_these_energies": {"favours_the_defect": "most", "chemical_potentials_from_elements_at_0_K_eV": {"Zn": -0.34, "Cd": 0.0}, "in_equilibrium_with": ["the phases into which the crystal would decompose, in its place", "solid CdS from the Materials Project", "solid ZnS from the Materials Project"]}}, "ground_state": {"method": "r²SCAN", "program": "our DFT code", "energy_above_hull_meV_per_atom": 24, "magnetic_order": "none"}, "notes_on_the_results": {"notes": ["Charges from +2 to −2 were calculated, in a supercell of 70 atoms whose images lie 10.8 Å apart. There, at one mean-value k-point, away from Γ, VASP relaxed 19 defect structures with PBEsol, and then, with r²SCAN, the best at each charge that the defect held. A relaxation stops, often at its first step in the second functional, once it is predicted to gain under 4 meV more in the first or 8 meV in the second, and that gain is counted. One that runs out of steps may have up to 50 meV left. The size correction (after Kumagai and Oba) uses a static permittivity of 8.9 to 9.4 by axis. Of three sites it is on the one that is lowest at a charge of 0, by 0.00 and 0.01 eV in PBEsol. Its other charges were started only there, and on another site its levels may differ. Of the four sites that Cd has, only three were calculated.", "Aligned by the mean electrostatic potential, HSE06's valence-band top lies 0.39 eV below r²SCAN's, and its conduction-band bottom 0.20 eV above r²SCAN's, whose gap is 1.61 eV with the supercell's settings. Unless it is said below, a deep level stays put while those edges move, so its depth changes by that edge's shift.", "The defect is neutral at every Fermi level, with no level in the gap. No positive state was found to be stable in the gap (though the crossing (+2/0) lies only 0.45 eV inside the valence band).", "At a charge of 0, it has 4 S at 2.36 Å, where Cd had 4 S at 2.53 Å.", "These energies put the crystal 24 meV per atom above its competing phases of other formulas, which is within the functional's error, so it is taken as level with them, which narrows the chemical potentials' range or fixes them.", "When neutral it costs about nothing, so it mixes freely with the host."]}, "run_times": {"this_property": ["Our DFT code, r²SCAN single point (10 atoms, 49 k-points): 5 s on 4 vCPUs (AMD EPYC 9R45).", "Our DFT code, HSE06 single point (10 atoms, 49 k-points): 45 s on 16 vCPUs (AMD EPYC).", "Our DFT code, r²SCAN single point with band energies (10 atoms, 100 k-points, bands at 4 k-points): 14 s on 4 vCPUs (Intel Xeon 6975P-C).", "Our DFT code, r²SCAN DFPT Γ-point phonons, permittivity and Born charges with their ground state (10 atoms, 100 k-points, further k-points of its own for the field's response): 55 s on 16 vCPUs (AMD EPYC).", "pydefect, finite-size charge corrections, 16 runs: 2 to 4 s each on 4 vCPUs (Intel Xeon), summing to 35 s.", "Its runs, timed or not, include those on the perfect crystal, and any on an element, but not those behind its hull of competing phases."]}}